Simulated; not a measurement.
{"formula": "NiPdP", "space_group": "P-62m", "property": "surface energy and work function", "of": {"face": "(0 0 0 1)", "terminations": ["Ni3P2, with Pd3P at 1.81 Å beneath it as cut", "Pd3P, with Ni3P2 at 1.81 Å beneath it as cut"]}, "method": {"name": "r²SCAN on a slab", "program": "dft", "known_error": "In our r²SCAN tests, work functions were 0.2 eV too low on average and up to 0.7 (37 faces of 16 crystals), and five elements' mean surface energies within 21% of measurement; compounds' are untested."}, "notes": ["The slab has no spin, so any moment that Ni would take up at the face is left out.", "The surface stress is rough: in our test on one face of a metal, it went from 0.8 to 1.9 N/m with the mesh and the thickness.", "The cut breaks 29.1 Ni–Pd (2.73 to 2.79 Å), 19.4 Pd–P (2.57 Å) and 9.7 Ni–P (2.36 Å) bonds per nm², for the two new faces together.", "The slab's two sides differ, so its energy and stress are their means, and any pair of numbers is in the order of the terminations.", "The slab is bare and stoichiometric. A learned potential (PET-OMat) chose its cut and starting positions, from which r²SCAN relaxed it, with its middle held. A reconstruction may have been missed, and no other thickness was tried.", "The remaining notes are on the crystal's structure and ground state.", "A real form can lie above another if it is made at high pressure or temperature. DFT can also misrank two forms, as r²SCAN puts rutile above anatase, and hcp Co above bcc."], "caution": "The crystal's structure or ground state is in some doubt; see the notes after the results.", "structure": {"cell": {"a": 5.978, "c": 3.628}, "sites": [["Ni", "3f", 0.2535, 0, 0], ["Pd", "3g", 0.5945, 0, 0.5], ["P", "1b", 0, 0, 0.5], ["P", "2c", "1/3", "2/3", 0]], "relaxed_in": "r²SCAN", "starting_structure": "a calculated one from the Materials Project", "slab": {"atoms": 27, "thickness_A": 10.9, "surface_cell": {"a": 5.98, "b": 5.98, "gamma": 120.0}}}, "values": {"mean_surface_energy_J_per_m2": 1.17, "work_function_eV": [5.3, 4.62], "mean_tensile_surface_stress_averaged_over_directions_N_per_m": 1.9, "outer_atoms_move_out_from_slab_middle_A": [{"Ni": -0.19, "P": 0.09}, {"Pd": -0.16, "P": -0.08}]}, "ground_state": {"method": "r²SCAN", "program": "dft", "energy_above_hull_meV_per_atom": 47, "magnetic_order": "none"}, "notes_on_the_results": {"notes": ["The remaining notes are on the crystal's structure and ground state.", "Another structure of this formula, one built by analogy with a form of CoPdP, in space group P4/nmm, lies 15 meV per atom below the crystal."]}, "run_times": {"this_property": ["The learned potential PET-OMat, first guess at the structure, which DFT may not use (9 atoms): 6 s on 4 vCPUs (AMD EPYC).", "The learned potential PET-OMat, screening and relaxations of candidate slabs, 3 runs (at most 112 atoms): from 28 s (1 face) to 3.9 min (11 faces) on 16 vCPUs (AMD EPYC), summing to 5.2 min.", "r²SCAN relaxation in a fixed cell, 3 runs (cell with vacuum): from 19 s (27 atoms, 49 k-points, 5 steps) to 79 s (45 atoms, 36 k-points, 5 steps) on 16 vCPUs (AMD EPYC), summing to 2.2 min.", "r²SCAN single point, 3 runs (cell with vacuum): from 24 s (27 atoms, 100 k-points) to 51 s (45 atoms, 64 k-points) on 16 vCPUs (AMD EPYC), summing to 2.1 min.", "r²SCAN single point, 3 runs (9 atoms): from 33 s (1,800 k-points) to 1.7 min (1,950 k-points) on 4 vCPUs (AMD EPYC), summing to 4.0 min.", "Together these used 2.8 vCPU-hours.", "These runs were for 3 cuts of its faces together."]}}